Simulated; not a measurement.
{"defect": "a vacancy of O", "place": "7.7 Å from the electrode's outer plane at interface 2, in the amorphous SiO₂", "stack": "amorphous SiO₂ between Mo(110) electrodes with 1.8 more O per nm²", "series": ["A vacancy of O, in a stack of amorphous SiO₂ between Mo(110) electrodes with 1.8 more O per nm², by its depth"], "model": "The clean cell has 210 atoms and an area of 112 Å², with sides of 10.3 and 10.9 Å. It repeats the electrode and the oxide with no vacuum, so it's a shorted capacitor with two interfaces, whose outer planes of metal are 19.5 Å apart. The electrode is 5 atomic planes of bcc Mo(110). It has r²SCAN's lattice. The oxide has 2 O atoms beyond its formula for each interface. The learned potential PET-MAD melted the oxide and cooled it over 19 ps to its bulk's density, with springs that kept the electrode whole, the silica fully bonded and the layers from mixing. r²SCAN took the lowest of 2 such stacks, tried 14 local disturbances on it (none of the last round lowered it by over 0.06 eV), and relaxed its atoms and period. It is one model, and a real interface has many structures. A barrier comes from a straight line through the oxide's inner potentials, extended towards the metal, though in a glass they can bend. ", "method": "Plane-wave PAW DFT, with waves that fade out about a cutoff of 510 eV and end at 561, a shifted 2×2×1 k-mesh and 0.2 eV of Gaussian smearing, extrapolated to none. The meta-GGA r²SCAN and the screened hybrid HSE06 each relaxed all the atoms, and the meta-GGA LAK is a single point on r²SCAN's structures. Each functional's last run had a search for lower electronic states, and a free spin unless a note says otherwise. A hybrid gives the oxide the widest gap of these, and is the least suited to the metal. The learned potential PET-MAD relaxed 15 starts at this site. r²SCAN relaxed 4 of the resulting forms and the unrelaxed site, and then the lowest with its ions moved as for a higher and a lower charge. HSE06 began from r²SCAN's lowest, from any near rival of another charge, from the unrelaxed site, and with those moves if a level lay near the Fermi level. Before r²SCAN's lowest form was chosen, another learned potential relaxed 64 distortions of the best so far, which gave no new form to try. The lattice is the clean stack's. Every formation energy includes r²SCAN's step to a 4×4×1 mesh, which is −0.03 eV. The oxide's band edges are its bulk's in the same functional, lined up by the potential at its inner atoms. A glass's lie in the tails of its bands. The cell is neutral, so any charge on the defect comes from the electrodes, whose Fermi level sets it. Every value is for this cell's 8.9 × 10¹³ defects per cm², with no correction to a lone defect. Inside the oxide that density favours smaller charges, lowers a positive defect's levels and raises a negative one's. No value has vibrations or temperature.", "known_errors": "Against 10 measured barriers for electrons, in stacks with stoichiometric interfaces, HSE06 was 1.34 eV off on average (42% of their size), mostly too low. That failed our check, as it did no better between like cases than predicting no change. Against 8 measured barriers for electrons, in stacks with oxidised interfaces, HSE06 was 0.80 eV off on average (25% of their size), mostly too low. That failed our check, as it did no better between like cases than predicting no change. A defect's shift of the barrier had the measured sign in 9 of 9 cases in HSE06, as a median over sites, though 7 of those medians were under 0.1 eV. No formation energy or size of a shift was checked. Where this model's barriers differ from a real gate's, a defect inside the oxide can take another charge there, and its energy differs by about its charge times that. In r²SCAN, doubling the cell's area (at one k-point) lowered the formation energies of charged defects inside the oxide by 0.07 to 0.21 eV in HfO₂ (four cases, averaging 3.5% of their mean size) and by 0.4 to 0.5 eV in SiO₂ (three, 23%). It moved two in amorphous Al₂O₃ by −0.1 and +0.7 eV, the second of which had rebuilt the small cell's glass, and two at an interface by up to 0.06 eV. A harder search, from other random starts, agreed within 0.02 eV in 22 of 23 sampled cases, and lowered one O vacancy in a glass by 1.4 eV (23%). Both used only PET-MAD. Further starts from another learned potential lowered 5 of 50 cases by over 0.1 eV, by a median of 0.4 eV (19%) and up to 4.8, and the method says whether this case had those. No search annealed, so a lower form can still be missed, above all in a glass.", "notes": ["In HSE06 and r²SCAN the bonding also changed over 5 Å from the defect (Si86–O149 and Mo7–O154), which is particular to this model, and the bands' shifts include that dipole."], "conventions": "A formation energy exchanges atoms with O₂ molecules. Edges and peaks count from the Fermi level, and the near atoms' places from the defect, with z rising through the oxide from interface 1 to 2. The barrier runs from the Fermi level to the oxide's conduction edge, and HSE06's is for its own relaxed stack. The bands' shift fades towards a far electrode because the two are shorted. A peak is one in the density of Kohn–Sham states on the oxide's atoms near the defect, between −5 and +2.8 eV, and isn't a charge transition level. An orbital of both spins that lay wholly on those atoms would count as two states. The defect's charge state counts from the clean site, and is inferred from the count of electrons, the spin and the electrode's gain of Bader electrons, where those agree. Other charge states are given if they were found within 0.7 eV in r²SCAN, or 0.35 in HSE06. The electrode's gain is a tenth to four fifths of the charge, since the oxide's polarisation offsets part of it, and its outer layer can take part. The energy of moving this site's O atom elsewhere is the vacancy's formation energy plus that of the O in its new place, in a separate cell with r²SCAN's structure, so the two don't interact. A negative scavenging energy means that the electrode's interior would take it.", "the_site_in_the_clean_stack_in_r²SCAN": [{"atom": "O172", "bonds_angstrom": ["Si 1.60", "Si 1.61"], "bader_charge": -1.68}], "formation_energy_eV": {"HSE06": 5.25, "LAK": 5.3, "r²SCAN": 5.35}, "inferred_charge_state": {"HSE06": "0", "LAK": "0", "r²SCAN": "0"}, "scavenging_energies_eV": {"between the electrode's inner atoms": {"HSE06": 4.64, "LAK": 4.28, "r²SCAN": 4.38}}, "electron_barrier_of_the_clean_interface_eV": {"HSE06": 2.78, "LAK": 2.32, "r²SCAN": 2.56}, "agreement_of_the_functionals": {"formation_energy": "the same sign in all, with a spread of 0.10 eV, or 2% of its mean size"}, "relaxed_structure": {"HSE06": {"bonds_angstrom": {"Si121": {"O102": 1.62, "O179": 1.63, "O197": 1.64, "Si89": 2.41}, "Si89": {"O196": 1.63, "O169": 1.66, "O103": 1.66, "Si121": 2.41}}, "distances_across_the_vacancy_angstrom": {"Si121–Si89": {"now": 2.41, "clean": 3.1}}, "new_bonds_between_host_atoms_angstrom": {"Si86–O149": 1.95, "Si89–Si121": 2.41}, "largest_move_of_a_host_atom_angstrom": {"within 5 Å": 0.56, "beyond": 0.41}, "near_atoms_angstrom": {"Si89": [0.24, 0.36, -1.1], "Si121": [-0.95, 0.42, 1.0], "O169": [1.84, -0.08, -1.06], "O103": [-0.69, -0.5, -2.17], "O179": [0.0, 0.76, 2.28], "O102": [-1.78, -0.87, 1.49], "O196": [0.19, 1.92, -1.56], "O197": [-2.01, 1.67, 0.94], "Si188": [3.36, -0.32, -0.45], "Si131": [-2.2, -1.0, -2.56], "O113": [-3.12, -1.27, -1.2], "O145": [0.49, 3.18, 1.71], "Si157": [0.08, 2.23, 2.94], "O174": [3.33, -1.7, 0.37], "Si140": [0.96, 3.31, -1.87], "O119": [3.81, 0.8, 0.62], "Si127": [-2.49, -1.17, 2.9]}}, "r²SCAN": {"bonds_angstrom": {"Si121": {"O102": 1.62, "O179": 1.64, "O197": 1.65, "Si89": 2.41}, "Si89": {"O196": 1.63, "O169": 1.66, "O103": 1.66, "Si121": 2.41}}, "distances_across_the_vacancy_angstrom": {"Si121–Si89": {"now": 2.41, "clean": 3.11}}, "new_bonds_between_host_atoms_angstrom": {"Mo7–O154": 2.28, "Si86–O149": 1.94, "Si89–Si121": 2.41}, "largest_move_of_a_host_atom_angstrom": {"within 5 Å": 0.57, "beyond": 0.55}}}, "electrons": {"HSE06": {"oxide_edges_nearest_the_defect_in_the_clean_stack_eV": {"valence": -4.62, "conduction": 2.85}, "those_edges_as_the_layer_of_defects_shifts_them_eV": {"valence": -4.51, "conduction": 2.96}, "peaks_that_it_adds_in_that_gap": [{"eV": -3.92, "state": "filled", "states_on_the_near_atoms": 1.8, "mostly_on": ["Si121", "Si89", "O179", "O103"]}], "bader_electrons_gained_by_the_electrode": -0.01, "bader_charges": {"Si121": 2.47, "Si89": 2.57}, "their_changes_from_the_clean_stack": {"Si121": -0.87, "Si89": -0.78}, "spin_on_the_near_atoms_muB": 0.0, "shift_of_the_oxide's_bands_eV_by_distance_from_that_interface": {"4 Å": 0.09, "7 Å": 0.13, "10 Å": 0.06, "13 Å": 0.04, "16 Å": 0.02}}, "LAK": {"oxide_edges_nearest_the_defect_in_the_clean_stack_eV": {"valence": -3.85, "conduction": 2.37}, "those_edges_as_the_layer_of_defects_shifts_them_eV": {"valence": -3.78, "conduction": 2.44}, "peaks_that_it_adds_in_that_gap": [{"eV": -3.47, "state": "filled", "states_on_the_near_atoms": 1.6, "mostly_on": ["Si121", "Si89", "O179", "O103"]}], "bader_electrons_gained_by_the_electrode": -0.03, "bader_charges": {"Si121": 2.5, "Si89": 2.59}, "their_changes_from_the_clean_stack": {"Si121": -0.89, "Si89": -0.8}, "spin_on_the_near_atoms_muB": 0.0, "shift_of_the_oxide's_bands_eV_by_distance_from_that_interface": {"4 Å": 0.08, "7 Å": 0.1, "10 Å": 0.03, "13 Å": 0.03, "16 Å": 0.02}}, "r²SCAN": {"oxide_edges_nearest_the_defect_in_the_clean_stack_eV": {"valence": -3.75, "conduction": 2.61}, "those_edges_as_the_layer_of_defects_shifts_them_eV": {"valence": -3.69, "conduction": 2.68}, "peaks_that_it_adds_in_that_gap": [{"eV": -3.35, "state": "filled", "states_on_the_near_atoms": 2.2, "mostly_on": ["Si121", "Si89", "O179", "O113"]}], "bader_electrons_gained_by_the_electrode": -0.04, "bader_charges": {"Si121": 2.48, "Si89": 2.57}, "their_changes_from_the_clean_stack": {"Si121": -0.88, "Si89": -0.8}, "spin_on_the_near_atoms_muB": 0.0, "shift_of_the_oxide's_bands_eV_by_distance_from_that_interface": {"4 Å": 0.08, "7 Å": 0.09, "10 Å": 0.03, "13 Å": 0.02, "16 Å": 0.02}}}, "run_times": ["search of the defect's forms with the learned potential PET-MAD, 3 runs (209 to 211 atoms): 148 to 220 s each on 16 vCPUs (AMD EPYC, Intel Xeon).", "relaxation with r²SCAN, 26 runs (209 to 211 atoms): 91 to 1,356 s each on 16 vCPUs (AMD EPYC, Intel Xeon).", "single point with r²SCAN, 8 runs (209 to 211 atoms): 235 to 1,411 s each on 16 vCPUs (AMD EPYC, Intel Xeon).", "relaxations with a learned potential, and not DFT, 3 runs (209 to 211 atoms): 7 to 10 s each on one shared H100.", "single point with HSE06, 4 runs (209 to 211 atoms): 159 to 191 s each on one H200.", "relaxation with HSE06 (210 atoms): 43 s on one H100.", "relaxation with HSE06, 3 runs (209 to 210 atoms): 29 to 47 s each on one H200.", "single point with LAK, 4 runs (209 to 211 atoms): 1,260 to 2,766 s each on 16 vCPUs (AMD EPYC, Intel Xeon).", "survey of an interstitial's places with the learned potential PET-MAD, 2 runs (211 atoms): 78 to 100 s each on 16 vCPUs (Intel Xeon).", "single point with PBEsol, 3 runs (210 to 211 atoms): 340 to 756 s each on 16 vCPUs (AMD EPYC).", "single point with HSE06 (211 atoms): 387 s on one H100."]}